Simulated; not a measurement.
{"formula": "Li4TlF7", "space_group": "F-43m", "property": "band gap", "method": {"name": "HSE06, without phonons or spin–orbit coupling, but for the values that name the coupling", "program": "dft"}, "notes": ["The change that spin–orbit coupling makes to the gap is from HSE06 made self-consistent with it."], "values": {"band_gap_eV": 5.81, "gap_type": "direct", "valence_top_at": "Γ", "conduction_bottom_at": "Γ", "least_direct_gap_eV": 5.81, "band_gap_with_spin_orbit_eV": 5.79, "least_direct_gap_with_spin_orbit_eV": 5.79}, "structure": {"cell": {"a": 8.606}, "sites": [["Li", "16e", 0.3738, 0.3738, 0.3738], ["Tl", "4a", 0, 0, 0], ["F", "4c", 0.25, 0.25, 0.25], ["F", "24f", 0.2528, 0, 0]], "relaxed_in": "r²SCAN", "starting_structure": "a calculated one, made by putting other elements into a structure from the Materials Project or the Crystallography Open Database and relaxing it with the learned potential PET-OMat"}, "ground_state": {"method": "r²SCAN", "program": "dft", "energy_above_hull_meV_per_atom": 34, "band_gap_eV": 4.49, "band_gap_with_spin_orbit_eV": 4.47, "magnetic_order": "none"}, "notes_on_the_results": {"on_the_method": {"known_error": "In our tests on ten ionic halides to which it gave 4 to 6 eV, HSE06 was 1.1 to 2.6 eV narrower than the measured band gap."}}, "run_times": {"this_property": ["HSE06 single point with band energies (12 atoms, 3×3×3 k-mesh, bands at 3 k-points): 9 s on 16 vCPUs (AMD EPYC).", "HSE06 single point (12 atoms, 3×3×3 k-mesh): 6 s on 16 vCPUs (AMD EPYC).", "HSE06+SOC single point (12 atoms, 3×3×3 k-mesh): 30 s on 16 vCPUs (AMD EPYC).", "Together these used 12 vCPU-minutes."]}}